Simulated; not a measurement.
{"formula": "Ba2EuNpO6", "space_group": "P-1", "property": "Mössbauer parameters", "of": {"nucleus": "237Np"}, "method": {"name": "r²SCAN", "program": "dft", "known_error": "In our tests its isomer shifts missed 6 measured ones by 6 mm/s on average, of a range of 92."}, "notes": ["The parameters are for atoms at rest. They are calculated with harder PAW data than usual. Velocities are for the γ ray of 59.54 keV. They are calculated without the U, on the structure and in the magnetic order that r²SCAN+U gave. The coupling is eQVzz, for the ground level's tabulated quadrupole moment Q of +3886 mb (Stone, IAEA, INDC(NDS)-0833, 2021). A site's number counts its element's sites in the structure's order.", "The isomer shift is against NpAl₂, from the density at the nucleus by a straight line that is fitted to the measured shifts of 6 sites. So few sites, of which only one is in a metal, make the known error itself unsure. The one of Np(VI) was missed by 16 mm/s when it was left out of the fit. We haven't compared this nucleus's calculated couplings with measured ones.", "Spin–orbit coupling is left out, which can move the gradients at and beside Eu and Np. In our tests it moved some heavy elements' by next to nothing, and Bi's in Bi₂Se₃ by over half.", "The gradients are those of the magnetic state, whose order, uneven filling of the orbitals or slight distortion can give a site a gradient or an asymmetry that the structure's symmetry forbids.", "The line was fitted to shifts from −57 to +35 mm/s, so one outside that range may be further off.", "The remaining notes are on the crystal's structure and ground state.", "r²SCAN can make the volume of a compound of divalent Eu 5% too small. It also binds trivalent Eu too weakly, by about 0.6 eV for each Eu atom beyond its usual error, in our test against measurement.", "The ground state's moments on neptunium are the spins alone, without the orbital moments that spin–orbit coupling brings. The real moments on neptunium, and their order, may be quite different, or they may vanish.", "r²SCAN+U can choose the wrong magnetic order, or give one to a crystal that really has none.", "With a U, an order of the f orbitals can distort a crystal far more than it really does."], "caution": "The crystal's structure or ground state is in some doubt; see the notes after the results.", "values": {"sites": {"Np1": {"isomer_shift_mm_per_s": -38, "quadrupole_coupling_mm_per_s": null}, "Np2": {"isomer_shift_mm_per_s": -60, "quadrupole_coupling_mm_per_s": null}}, "mean_isomer_shift_mm_per_s": -49}, "structure": {"cell": {"a": 6.201, "b": 6.226, "c": 8.763, "alpha": 90.4, "beta": 90.12, "gamma": 90.03}, "sites": [["Ba", "2i", 0.0226, 0.5034, 0.2537], ["Ba", "2i", 0.4747, 0.0067, 0.7461], ["Eu", "1a", 0, 0, 0], ["Eu", "1h", 0.5, 0.5, 0.5], ["Np", "1b", 0, 0, 0.5], ["Np", "1e", 0.5, 0.5, 0], ["O", "2i", 0.0239, 0.9201, 0.7398], ["O", "2i", 0.204, 0.2727, 0.5361], ["O", "2i", 0.2407, 0.295, 0.9571], ["O", "2i", 0.2739, 0.7961, 0.457], ["O", "2i", 0.2927, 0.7555, 0.0404], ["O", "2i", 0.4853, 0.4246, 0.231]], "relaxed_in": "r²SCAN+U (U = 1 eV on Np)", "starting_structure": "a guess, made by putting other elements into another crystal's structure, and relaxing or resizing it with learned potentials"}, "ground_state": {"method": "r²SCAN+U", "program": "dft", "energy_above_hull_meV_per_atom": 0, "magnetic_order": "ferrimagnetic", "kind_of_order_is_decided_in_this_method": false}, "notes_on_the_results": {"notes": ["At Np1 the calculation gives a quadrupole coupling eQVzz of −9.78 mm/s, from Vzz = −5.00 at 61° to its shortest bond (to O) and η = 0.74, with Vzz in 10²¹ V/m².", "At Np2 the calculation gives a quadrupole coupling eQVzz of −14.55 mm/s, from Vzz = −7.44 at 50° to its shortest bond (to O) and η = 0.91, with Vzz in 10²¹ V/m².", "No quadrupole coupling is given as a value, since the f shell may be partly filled, and this calculation can't be relied on for which of its orbitals are filled.", "No hyperfine field is given, since at Np it usually comes mostly from the 5f electrons' orbital moment, which needs spin–orbit coupling.", "The remaining notes are on the crystal's structure and ground state.", "The crystal's relaxation began in space group P2_1/c with 20 atoms in the primitive cell, and didn't keep that symmetry.", "One structure of this formula that might lie lower, Ba₂EuNpO₆ (structure by analogy, space group P2_1/c, with 20 atoms in its primitive cell), went uncalculated, so the energy above the hull may be too low.", "Its Eu has a moment of about 6 μB, which marks it as trivalent, or nearly so. The real trivalent ion has no moment in its ground state, since its orbital moment, which is left out here, cancels its spin. r²SCAN+U also puts its one empty majority-spin 4f level at or just above the Fermi level, which closes any real gap or makes it far too narrow.", "The magnetic order is undecided, since the lowest states are too close to rank with confidence.", "The electrons with a U may settle in several states, and this is the lowest that a search found in this cell.", "r²SCAN puts europium's filled 4f states too high, which often closes a gap, and then makes its magnetic order unreliable. In that functional the crystal's electrons nearly fill whole bands, so the real one may well be a semiconductor."]}, "run_times": {"this_property": ["r²SCAN single point (20 atoms, 36 k-points, spin-polarised): 3.2 min on 16 vCPUs (Intel Xeon).", "r²SCAN single point (20 atoms, 256 k-points, spin-polarised): 9.3 min on 32 vCPUs (AMD EPYC).", "r²SCAN single point, with its SCF unconverged (20 atoms, 256 k-points, spin-polarised): 12 min on 16 vCPUs (Intel Xeon).", "r²SCAN single point with electric field gradients, with its SCF unconverged (20 atoms, 540 k-points, spin-polarised, 800 eV cutoff): 22 min on 32 vCPUs (Intel Xeon).", "r²SCAN single point with electric field gradients, with its SCF unconverged (20 atoms, 256 k-points, spin-polarised, 800 eV cutoff): 36 min on 16 vCPUs (Intel Xeon).", "r²SCAN single point with electric field gradients (20 atoms, 540 k-points, spin-polarised, 800 eV cutoff): 27 min on 32 vCPUs (Intel Xeon).", "r²SCAN single point with electric field gradients (20 atoms, 256 k-points, spin-polarised, 800 eV cutoff): 26 min on 16 vCPUs (Intel Xeon).", "Together these used 51 vCPU-hours."]}}